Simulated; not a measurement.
{"formula": "K4(CO3)2·3H2O", "space_group": "C2/c", "property": "electronic permittivity and Born charges", "method": {"name": "HSE06 perturbation theory, with the ions held, on the structure from r²SCAN+rVV10", "program": "dft", "known_error": "In our tests of HSE06 on 19 crystals without moments, the electronic permittivity was typically 2% from the measured one, and at worst 35% too low, but no tested crystal was molecular or hydrogen-bonded."}, "notes": ["The indices and the reflectance, at normal incidence, hold well below the gap and above the vibrations, and the polarisability is by Clausius and Mossotti's relation. A single permittivity is a mean over directions, and the single index and the reflectance follow from the mean electronic permittivity. The principal indices are listed lowest first, and the birefringence is their spread.", "Tensors have x along a and y in the plane of a and b, and a Born tensor is that of the atom at its site's listed position, with a row for each direction of the field. An element's sites are numbered in the structure's order.", "The structure's stability wasn't tested in HSE06.", "The remaining notes are on the crystal's structure and ground state.", "The gap in r²SCAN+rVV10 is typically 20 to 30% too narrow, by our tests."], "values": {"electronic_permittivity": 2.24, "refractive_index": 1.5, "principal_refractive_indices": [1.484, 1.489, 1.518], "birefringence": 0.034, "reflectance_below_the_gap": 0.04, "electronic_polarisability_Å3_per_formula_unit": 16.8, "electronic_permittivity_tensor": [[2.22, 0, 0.01], [0, 2.2, 0], [0.01, 0, 2.3]], "born_charges_e": [{"site": "K1", "mean": 1.27, "tensor": [[1.31, 0, 0.02], [0, 1.24, 0], [0.02, 0, 1.27]]}, {"site": "K2", "mean": 1.17, "tensor": [[1.21, 0, 0.12], [0, 1.13, 0], [0.11, 0, 1.18]]}, {"site": "K3", "mean": 1.18, "tensor": [[1.16, -0.07, -0.06], [-0.08, 1.11, -0.09], [-0.05, -0.04, 1.26]]}, {"site": "H1", "mean": 0.58, "tensor": [[0.46, -0.24, 0.18], [-0.29, 0.67, -0.32], [0.29, -0.41, 0.62]]}, {"site": "H2", "mean": 0.63, "tensor": [[0.25, 0.09, 0.02], [0.04, 1.22, 0.21], [0.04, 0.37, 0.41]]}, {"site": "H3", "mean": 0.63, "tensor": [[0.91, 0.49, -0.14], [0.51, 0.62, -0.09], [-0.25, -0.16, 0.36]]}, {"site": "C", "mean": 2.08, "tensor": [[1.98, 1.2, 0.02], [1.27, 1.18, -0.19], [0.03, -0.15, 3.09]]}, {"site": "O1", "mean": -1.14, "tensor": [[-0.99, 0, -0.18], [0, -1.16, 0], [-0.32, 0, -1.26]]}, {"site": "O2", "mean": -1.44, "tensor": [[-1.82, -0.69, 0.04], [-0.75, -1.32, 0.01], [0.03, 0.01, -1.18]]}, {"site": "O3", "mean": -1.23, "tensor": [[-1.15, -0.2, 0.06], [-0.25, -1.51, 0.14], [0.11, 0.25, -1.04]]}, {"site": "O4", "mean": -1.56, "tensor": [[-1.32, -0.33, 0.38], [-0.34, -1.26, 0.54], [0.39, 0.65, -2.1]]}, {"site": "O5", "mean": -1.53, "tensor": [[-1.26, -0.26, -0.47], [-0.24, -1.31, -0.31], [-0.49, -0.42, -2.04]]}]}, "measured": ["Measured: refractive index 1.51 (at 589 nm, greatest principal value).", "Measured: refractive index 1.482 (monoclinic, at 589 nm, middle principal value).", "Measured: refractive index 1.483 (at 589 nm, middle principal value)."], "structure": {"cell": {"a": 11.743, "b": 13.552, "c": 7.032, "beta": 120.51}, "sites": [["K", "4e", 0, 0.1135, 0.25], ["K", "4e", 0, 0.8159, 0.25], ["K", "8f", 0.1448, 0.3506, 0.5434], ["H", "8f", 0.0689, 0.453, 0.8481], ["H", "8f", 0.1771, 0.0275, 0.6287], ["H", "8f", 0.2128, 0.0721, 0.0478], ["C", "8f", 0.1913, 0.3249, 0.1509], ["O", "4e", 0, 0.4998, 0.25], ["O", "8f", 0.1047, 0.2693, 0.1546], ["O", "8f", 0.1478, 0.041, 0.08], ["O", "8f", 0.1748, 0.3566, 0.9643], ["O", "8f", 0.2033, 0.1506, 0.6663]], "relaxed_in": "r²SCAN+rVV10", "starting_structure": "a measured one from the Crystallography Open Database"}, "ground_state": {"method": "r²SCAN+rVV10", "program": "dft", "energy_above_hull_meV_per_atom": 0, "magnetic_order": "none"}, "run_times": {"this_property": ["HSE06 single point (42 atoms, 8 k-points): 15 s on 16 vCPUs (Intel Xeon).", "HSE06 DFPT permittivity and Born charges with their ground state (42 atoms, 8 k-points, further k-points of its own for the field's response): 2.4 min on 16 vCPUs (Intel Xeon).", "Together these used 43 vCPU-minutes."]}}